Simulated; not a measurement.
{"formula": "VN", "space_group": "Fm-3m", "property": "relaxed structure and ground state", "method": {"name": "PBEsol", "program": "VASP 6.6.1", "in_general": "The crystal is relaxed with density functional theory in VASP, a plane-wave PAW code, using PBEsol, a GGA functional, with spin. DFT starts from a learned potential's guess (PET-MAD or PET-OMat) where that lies near the starting structure, and from the starting structure too where the guess goes far. A few collinear magnetic orders are tried wherever a moment survives, and the relaxation keeps the starting symmetry unless such an order lowers it. All this is at 0 K, for perfectly ordered crystals, without zero-point energy, spin–orbit coupling, a Hubbard U or long-range dispersion forces. VASP gives the energies, forces and stresses, and our own optimiser moves the atoms and the cell, with the stress corrected for the finite cutoff."}, "structure": {"cell": {"a": 4.073}, "sites": [["V", "4a", 0, 0, 0], ["N", "4b", 0.5, 0.5, 0.5]], "relaxed_in": "PBEsol", "starting_structure": "a measured one from the Crystallography Open Database", "before_relaxation": {"space_group": "Fm-3m", "cell": {"a": 4.133}, "sites": [["V", "4a", 0, 0, 0], ["N", "4b", 0.5, 0.5, 0.5]]}}, "values": {"volume_Å3_per_atom": 8.45, "density_g_per_cm3": 6.38, "formation_energy_eV_per_atom": -1.182, "band_gap_eV": 0.0, "magnetic_order": "none"}, "measured": ["Measured at an unlisted temperature: a = 4.133 Å (Sharygin et al., Minerals, 2020; COD 1557477). The relaxed volume is 4.3% smaller."], "notes_on_the_results": {"notes": ["Relaxed VN: space group Fm-3m, 2 atoms in the primitive cell, 8.45 Å³ per atom, 6.38 g/cm³", "Neighbours: V has 6 N at 2.04 Å and 12 V at 2.88 Å [VN₆ octahedron]. N has 6 V at 2.04 Å.", "Formation energy: −1.182 eV per atom, from bcc V (space group Im-3m) and N₂ molecules.", "Magnetism: no moments. No lower state came from starting with parallel or opposed spins.", "Band gap (PBEsol): none, so it is a metal. The density of states at the Fermi level, averaged over about 0.1 eV, is 0.81 per eV per atom."]}, "run_times": {"this_calculation": ["VASP, PBEsol single point, 6 runs (light settings): from 7 s (2 atoms, 14×14×14 k-mesh) to 36 s (4 atoms, 1,372 k-points, spin-polarised) on 16 vCPUs (AMD EPYC), summing to 1.7 min.", "The learned potential PET-OMat, finite-difference Hessian to precondition DFT's relaxation, 2 runs (2 atoms): 7 to 11 s each on 4 vCPUs (AMD EPYC).", "VASP, PBEsol relaxation, 2 runs (2 atoms, 3 steps): 23 s (14×14×14 k-mesh) and 29 s (18×18×18 k-mesh) on 16 vCPUs (AMD EPYC).", "VASP, PBEsol single point with band energies (2 atoms, 14×14×14 k-mesh, bands at 199 k-points): 11 s on 16 vCPUs (AMD EPYC).", "Together these used 45 vCPU-minutes."]}}